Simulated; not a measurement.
{"formula": "Ta5AlGe2", "space_group": "I4/mcm", "property": "electric field gradients and quadrupole couplings", "method": {"name": "r²SCAN", "program": "dft", "known_error": "In our tests on 74 crystals, 83 quadrupole couplings of various elements lay typically 10% from the measured ones, and within 25% four times in five, though small ones can be far off."}, "notes": ["The gradients are for atoms at rest. Vzz is the tensor's principal value of largest size. A coupling is the size of eQVzz/h, for the isotope's tabulated quadrupole moment Q (Stone, IAEA, INDC(NDS)-0833, 2021). A site's number counts its element's sites in the structure's order.", "Spin–orbit coupling is left out, which can move the gradients at and beside Ta. In our tests it moved some heavy elements' by next to nothing, and Bi's in Bi₂Se₃ by over half."], "caution": "Some of these results are doubtful; see the notes after them.", "values": {"sites": {"Ta1": {"Vzz_1e21_V_per_m2": -1.08, "asymmetry": 0.0, "isotope": "181Ta", "quadrupole_coupling_size_MHz": 82.4, "highest_NQR_line_MHz": 17.7}, "Ta2": {"Vzz_1e21_V_per_m2": -8.56, "asymmetry": 0.5, "isotope": "181Ta", "quadrupole_coupling_size_MHz": 656, "highest_NQR_line_MHz": 137}, "Al": {"Vzz_1e21_V_per_m2": 1.13, "asymmetry": 0.0, "Vzz_axis": "along c (towards a neighbouring Ta)", "isotope": "27Al", "quadrupole_coupling_size_MHz": 3.99, "highest_NQR_line_MHz": 1.2}, "Ge": {"Vzz_1e21_V_per_m2": 7.86, "asymmetry": 0.53, "isotope": "73Ge", "quadrupole_coupling_size_MHz": 37.2, "highest_NQR_line_MHz": 6.06}}}, "structure": {"cell": {"a": 6.665, "c": 12.024}, "sites": [["Ta", "4c", 0, 0, 0], ["Ta", "16l", 0.1626, 0.6626, 0.1526], ["Al", "4a", 0, 0, 0.25], ["Ge", "8h", 0.3653, 0.8653, 0]], "relaxed_in": "r²SCAN", "starting_structure": "a guess, made by putting other elements into another crystal's structure, and relaxing or resizing it with learned potentials"}, "ground_state": {"method": "r²SCAN", "program": "dft", "energy_above_hull_meV_per_atom": 0, "magnetic_order": "none"}, "notes_on_the_results": {"notes": ["By Löwdin's projections, Al's p orbital along the axis of Vzz holds 0.87 electrons, and the two across it 0.88 each on average. These counts move charge from anions to cations, so they compare only between sites with like neighbours, and to about 0.03 electron. In our tests an imbalance of under 0.2 electron followed the gradient poorly.", "At Ta1, Ta2 and Ge, a coarser mesh of k-points may change the gradient by up to a quarter, or by 0.04 × 10²¹ V/m² where it is small.", "The remaining notes are on the crystal's structure and ground state.", "Spin–orbit coupling takes the ground state's density of states at the Fermi level from 0.18 to 0.11 per eV per atom."]}, "run_times": {"this_property": ["r²SCAN single point with electric field gradients (16 atoms, 800 k-points): 12 s on 16 vCPUs (AMD EPYC).", "r²SCAN single point with electric field gradients (16 atoms, 392 k-points): 27 s on 4 vCPUs (AMD EPYC).", "r²SCAN single point (16 atoms, 392 k-points): 34 s on 4 vCPUs (AMD EPYC).", "Together these used 7.3 vCPU-minutes."]}}